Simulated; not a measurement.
{"formula": "Sb2S3", "space_group": "Pnma", "property": "refractive index and optical absorption", "method": {"name": "r²SCAN+rVV10 by independent particles, moved to HSE06's gap, without excitons, local fields, phonons or spin–orbit coupling", "program": "our DFT code", "known_error": "In our tests on 54 crystals with direct gaps over 1.2 eV, it missed the refractive index measured below the gap by 3% on average, while Abbe numbers were about a quarter too high, and absorption near the edge was often only half the measured."}, "notes": ["Local fields would lower the index and the absorption most for light polarised perpendicular to its chains. If p, d or f levels of Sb form a band edge, spin–orbit coupling mixes them, which can brighten a weak or forbidden transition, though not one that parity forbids, and can shrink the spread between polarisations.", "The onsets share the error of HSE06's gap. In our tests on 150 semiconductors to which it gave 1 to 4 eV, HSE06 missed the measured gap by 0.3 eV on average, and was up to about 1 eV too narrow in ionic ones.", "The remaining notes are on the crystal's structure and ground state.", "The gap in r²SCAN+rVV10 is typically 20 to 30% too narrow, by our tests."], "caution": "Some of these results are doubtful; see the notes after them.", "structure": {"cell": {"a": 11.479, "b": 3.842, "c": 11.214}, "sites": [["Sb", "4c", 0.0289, 0.25, 0.1732], ["Sb", "4c", 0.3526, 0.25, 0.965], ["S", "4c", 0.0496, 0.25, 0.6223], ["S", "4c", 0.2046, 0.25, 0.3091], ["S", "4c", 0.376, 0.25, 0.5608]], "relaxed_in": "r²SCAN+rVV10", "starting_structure": "a calculated one from the Materials Project"}, "values": {"refractive_index_at_long_wavelengths": 3.37, "electronic_permittivity": 11.4, "refractive_index_at_589_nm": 4.17, "refractive_index_at_589_nm_by_polarisation": {"along a": 3.56, "along b": 4.54, "along c": 4.36}, "birefringence_at_long_wavelengths": 0.553, "birefringence_at_589_nm": 0.98, "abbe_number": null, "onset_of_direct_absorption_at_1_per_μm_eV": 1.98, "onset_above_band_gap_eV": 0.15, "onset_of_direct_absorption_at_10_per_μm_eV": 2.42, "direct_absorption_at_589_nm_per_μm": 5.8, "efficiency_of_an_ideal_solar_cell_0.5_μm_thick_by_direct_absorption_percent": 21.1}, "measured": ["Measured: electronic permittivity 7.2 (in the basal plane, 320 K, infrared reflectance).", "Measured: electronic permittivity 9.5 (along c, 320 K, infrared reflectance).", "Measured: refractive index 4.49 (stibnite, single crystal, at 589 nm, smaller of two measured principal indices).", "Measured: refractive index 4.49 (stibnite, at 589.3 nm, lower of two directional values).", "Measured: refractive index 4.46 (stibnite, at 589.3 nm, 293 K).", "Measured: refractive index 3.308 (at 1550 nm, crystalline state, ellipsometry).", "Measured: size of the birefringence 0.61 (stibnite, single crystal, at 610 nm, difference of two measured principal indices).", "Measured: size of the birefringence 0.22 (stibnite, single crystal, at 656 nm, difference of two measured principal indices)."], "ground_state": {"method": "r²SCAN+rVV10", "program": "our DFT code", "energy_above_hull_meV_per_atom": 0, "magnetic_order": "none"}, "notes_on_the_results": {"notes": ["Every transition is moved up by 0.37 eV, which makes the least direct gap 1.97 eV, as in HSE06. The band gap in HSE06 is 1.82 eV, and without phonons nothing is absorbed between the two.", "The transition across r²SCAN+rVV10's least direct gap, at Γ, is forbidden or nearly so: its Kane energy 2|p|²/m is under 0.01 eV. The first transition at that point whose mean Kane energy is 1 eV or more lies 0.19 eV higher.", "Some polarisation reaches 1 per μm at 1.97 eV, and at 2.07 eV all of them do, a spread of 0.11 eV. By axis, it is first reached at 1.97 eV along a, 2.07 eV along b and 1.97 eV along c.", "Up to 9 eV, the mean ε₂, smoothed, has a peak of 21 at 3.5 eV.", "Light of 589 nm lies above the direct gap, so the index there is the real part of a complex one, which we haven't tested and which can change fast with the wavelength. The mean index rises by 0.7079 from 656 to 486 nm, for an Abbe number of 4.5, which doesn't count, since the crystal absorbs at or near those wavelengths.", "Sunlight (AM1.5G) offers 19.0 mA/cm² above the band gap of 1.82 eV, of which a film 500 nm thick on a mirror, with no reflection at its front, absorbs 15.1 by direct transitions. With only the radiative loss of a perfect absorber with that gap, a film's efficiency would be 21.1%.", "Spin–orbit coupling, which is left out, narrows the least direct gap by 0.14 eV, and may move the onsets by as much.", "The remaining notes are on the crystal's structure and ground state.", "The crystal's relaxation began in space group Pmn2_1 with 20 atoms in the primitive cell, and ended within 0.03 Å of the higher symmetry of space group Pnma.", "Only estimates put some other structures of this formula higher, so one may still be lower. They rest partly on a stored DFT result in ABINIT's r²SCAN, shifted by a fit to the scale of our DFT code's r²SCAN+rVV10, and partly on a structure that a learned potential relaxed, and DFT didn't."]}, "run_times": {"this_property": ["Our DFT code, HSE06 single point with band energies (20 atoms, 32 k-points, bands at 1 k-point): 65 s on 32 vCPUs (AMD EPYC).", "Our DFT code, r²SCAN+rVV10 single point with independent-particle optics, 2 runs (20 atoms, 32 k-points): 32 s (1 k-point for the optics, 35 empty bands) and 7.5 min (91 empty bands) on 4 vCPUs (AMD EPYC).", "Together these used 67 vCPU-minutes."]}}